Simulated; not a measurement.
{"property": "hyperfine couplings of a paramagnetic defect, as ESR and ENDOR would see them", "host": "β-Ga₂O₃", "formula": "Ga2O3", "defect": "Ca on a site of Ga next to a vacancy of O", "symbol": "Ca_Ga–v_O", "charge": 3, "spin_S": "1", "lies_on": "site 1 of Ga's 2 kinds (4 O at a mean 1.84 Å in the crystal) and site 1 of O's 3 kinds (3 Ga at a mean 1.91 Å in the crystal)", "method": "Every coupling is calculated by DFT, and not measured, in the plane-wave PAW program VASP 6.6.1 (a patched build), with the tensors as in Szász, Hornos, Marsman and Gali (Phys. Rev. B 88, 075202). Each is under its method's name: the screened hybrid HSE06; DD-PBE0, an unscreened hybrid with a share of 1/ε∞ = 0.265 of exact exchange (with ε∞ from r²SCAN in our DFT code); the meta-GGA r²SCAN; or the GGA PBEsol. With less exact exchange a trapped carrier tends to spread further. The cell has 170 sites, on r²SCAN's lattice from our DFT code, with the Γ point alone, a cutoff of 405 eV and the PAW files Ca_sv_GW, Ga_d_GW and O. The starting structure and the spin came from an earlier search over sites, shapes and spins, in r²SCAN and HSE06 in our DFT code. HSE06 relaxed it at that spin, aiming at forces under 0.05 eV/Å. Each method was then made self-consistent at that one structure and spin, from HSE06's orbitals. The contact term includes VASP's perturbative term for the core's polarisation at O, which VASP finds with a GGA's potential in every method. It leaves out the frozen core's polarisation at Ca and Ga. No zero-field splitting is given, since this method can't give one for spins on heavier atoms or on separate anions. The calculation is scalar-relativistic, with no spin–orbit coupling, and so has no g shift and no orbital term. It has no vibrations either. Nuclear spins, moments and abundances are from EasySpin's table, after Stone (IAEA INDC(NDS)-0658 and 0650).", "lab_check": "For nuclei other than transition-metal guests' own, the method passed its check against 73 measured couplings of 45 centres: HSE06's median error in a coupling's size was 7%, with 65 within 30%. DD-PBE0's was 7%, r²SCAN's 10% and PBEsol's 19%. HSE06's median error in 16 measured quadrupole couplings' sizes was 8%, and 58 of 71 centres had the point group of their source's model. Signs weren't checked, and many of the measured values were read from abstracts or from others' tables. Another 8 measured centres have no finished calculation.", "known_error": "In tests in HSE06 on a few centres, the largest coupling of the atom with the most spin changed by up to 7% in a cell twice as large (5 centres, in SiC, AlN, Si₃N₄ and HfO₂), by up to 3% with a higher cutoff and finer grids (9 centres), and by under 1% when relaxed further (10). In the first two of those tests, weaker couplings changed by up to 11% and 6%. All of those were at the Γ point. For five more centres in smaller cells of InGaZnO₄, In₂O₃ and ZnO, three of them at a mean-value point, the higher cutoff and finer grids changed none by over 4%. In narrower gaps the spin reaches further, and the errors are larger: for Se⁺ in Si, in PBEsol, 512 sites on a mesh changed the nearest Si's coupling by about 20%, and a weaker one by over a factor of two. Each PAW file was tested on a few small radicals or free ions, against all-electron X2C in PySCF in the same functional, with the coupling's operator by our own code. Each isotope below has VASP's error in a for the worst test with s-like spin, and for the worst with pure p or d spin, whose a comes from polarisation alone, where there was such a test. Those errors are percentages of the all-electron HSE06 value, and a positive one lies on the side away from zero. With p or d spin, much of r²SCAN's and PBEsol's difference from HSE06 in a is this error in the core's treatment, so b and the atoms' spins compare the functionals more fairly. The field gradients weren't tested in that way. Quadrupole couplings of B, Zn, Ga, Ge and In may be somewhat off. Searching 61 defects again, with three times the random moves, found a lower state at 7 of their 183 stable charges (4%).", "definitions": "Couplings are for H = S·A·I, with the state's whole spin S, and include the sign of the isotope's magnetic moment. The isotropic part a is the contact term. The axial part b is half of the dipolar principal value of largest size, so an axial tensor has a + 2b along its axis and a − b across it. At g = 2, 28.0 MHz splits a line by 1 mT. Vzz is the electric field gradient's principal value of largest size, and η is |Vxx − Vyy|/|Vzz|. In the methods other than HSE06, b and Vzz are from the principal values whose axes lie nearest to HSE06's. An atom's spin is the net spin, in electrons, of all the space that is nearer to it than to any other atom, so a vacancy's is shared among its neighbours. The parts by angular momentum are those within its PAW sphere, which misses much of a diffuse orbital and can take in some of a neighbour's. Places are in Å from the defect's middle. They and the axes are in the Cartesian frame of the primitive cell below. A small v is a vacancy.", "structure_in_HSE06": {"in_words": "One Ca lies 0.83 Å from a 4-fold site of Ga, with 5 O at 2.09 to 2.50 Å. A 3-fold site of O is empty, 1.32 Å from the Ca.", "atoms_as_element_x_y_z_spin": ["Ca -0.11 0.00 0.65 -0.01", "O -0.88 0.01 2.58 0.01", "Ga 0.55 1.72 -2.10 0.00", "Ga 0.55 -1.74 -2.11 0.00", "O 1.51 -1.53 1.43 0.83", "O 1.51 1.54 1.45 0.84", "O -2.16 -1.43 0.58 0.00", "O -2.16 1.44 0.59 0.00", "O 0.68 -0.02 -3.14 0.00", "O -1.33 1.39 -2.36 0.00", "O 2.26 1.48 -1.33 0.03", "O -1.35 -1.46 -2.41 0.00"]}, "spin_on_all_atoms_by_element": {"HSE06": {"Ca": -0.01, "Ga": -0.04, "O": 2.05}, "DD-PBE0": {"Ca": -0.01, "Ga": -0.04, "O": 2.05}, "r²SCAN": {"Ca": -0.01, "Ga": -0.05, "O": 2.06}, "PBEsol": {"Ca": -0.01, "Ga": -0.04, "O": 2.04}}, "isotopes": {"⁴³Ca": {"I": "7/2", "γ/2π_MHz/T": -2.869, "Q_barn": -0.0408, "natural_abundance_percent": 0.135, "tests_on_radicals": {"with s-like spin": {"all_electron_a_in_HSE06_MHz": -299, "VASP's_error_percent": {"HSE06": 2, "r²SCAN": 3, "PBEsol": 3}}, "VASP's_error_in_b_in_HSE06_percent": -3}}, "¹⁷O": {"I": "5/2", "γ/2π_MHz/T": -5.774, "Q_barn": -0.0256, "natural_abundance_percent": 0.038, "tests_on_radicals": {"with s-like spin": {"all_electron_a_in_HSE06_MHz": -275, "VASP's_error_percent": {"HSE06": 3, "r²SCAN": 15, "PBEsol": 6}}, "with pure p spin": {"all_electron_a_in_HSE06_MHz": -58.8, "VASP's_error_percent": {"HSE06": 5, "r²SCAN": 69, "PBEsol": 19}}, "VASP's_error_in_b_in_HSE06_percent": 2}}, "⁶⁹Ga": {"I": "3/2", "γ/2π_MHz/T": 10.248, "Q_barn": 0.171, "natural_abundance_percent": 60.108, "tests_on_radicals": {"with s-like spin": {"all_electron_a_in_HSE06_MHz": 1783, "VASP's_error_percent": {"HSE06": -1, "r²SCAN": -3, "PBEsol": 0}}, "with pure p spin": {"all_electron_a_in_HSE06_MHz": -310, "VASP's_error_percent": {"HSE06": 22, "r²SCAN": 31, "PBEsol": 5}}, "VASP's_error_in_b_in_HSE06_percent": -2}}}, "about_the_shells": "No symmetry was imposed on the runs. The approximate point group has those of the crystal's operations that keep the nearby atoms within 0.07 Å (0.2 Å in a flexible network, if its bonds match), and the main spins and their couplings within 15%, in HSE06 or on a mesh if one was run. Spins and tensors are averaged over it, since the supercell and its k-point often have less symmetry than the defect. Where they split like nuclei by more than that, the group found is too low. A shell is the nuclei of one element that lie about as far from the defect's middle and whose principal values match within about 5% of the largest, by symmetry or by chance. Its values are their mean, and its place, neighbours and axis are those of one of them. Only the defect's own atoms, those with the most spin and the most strongly coupled are given, and none that lies nearly as close to the defect's image in the next cell. The values are for one frozen structure, whose spin can be gathered on fewer atoms than ESR finds. A real centre that hops or tunnels between like distortions shows their average, and one on another of the host's sites may differ.", "approximate_point_group": "C1", "shells": [{"nucleus": "⁴³Ca", "count": 1, "role": "the defect's own", "place_Å": "-0.11 0.00 0.65", "from_the_nearest_atom_with_the_most_spin_Å": 2.37, "neighbours": "5 O at 2.09 to 2.50 Å", "spin_on_each_atom": {"HSE06": -0.007, "DD-PBE0": -0.007, "r²SCAN": -0.009, "PBEsol": -0.007}, "spin_in_its_sphere_in_HSE06": {"s": -0.003, "p": -0.001, "d": -0.005}, "isotropic_a_MHz": {"HSE06": 2.84, "DD-PBE0": 2.88, "r²SCAN": 3.04, "PBEsol": 2.16}, "axial_b_MHz": {"HSE06": 0.06, "DD-PBE0": 0.06, "r²SCAN": 0.07, "PBEsol": 0.08}, "principal_values_in_HSE06_MHz": [2.97, 2.84, 2.72], "quadrupole_coupling_eQVzz/h_MHz": {"HSE06": 2.43, "DD-PBE0": 2.41, "r²SCAN": 2.59, "PBEsol": 2.47}, "η_in_HSE06": 0.29}, {"nucleus": "¹⁷O", "count": 2, "role": "the one with the most spin in HSE06", "place_Å": "1.51 1.54 1.45", "neighbours": "2 Ga at 1.91 to 2.07 Å and 1 Ca at 2.37 Å", "spin_on_each_atom": {"HSE06": 0.833, "DD-PBE0": 0.844, "r²SCAN": 0.748, "PBEsol": 0.619}, "spin_in_its_sphere_in_HSE06": {"s": 0.013, "p": 0.676}, "isotropic_a_MHz": {"HSE06": -28.7, "DD-PBE0": -29.4, "r²SCAN": -49.5, "PBEsol": -14.6}, "core's_part_of_a_in_HSE06_MHz": 54.0, "axial_b_MHz": {"HSE06": -62.9, "DD-PBE0": -63.7, "r²SCAN": -57.3, "PBEsol": -46.4}, "principal_values_in_HSE06_MHz": [-155, 34.7, 33.8], "axis_of_b_in_HSE06": "-0.30 -0.06 0.95", "quadrupole_coupling_eQVzz/h_MHz": {"HSE06": -12.5, "DD-PBE0": -12.7, "r²SCAN": -10.7, "PBEsol": -7.55}, "η_in_HSE06": 0.42}, {"nucleus": "⁶⁹Ga", "count": 2, "place_Å": "0.53 -3.13 1.10", "from_the_nearest_atom_with_the_most_spin_Å": 1.91, "neighbours": "4 O at 1.81 to 1.91 Å", "spin_on_each_atom": {"HSE06": -0.007, "DD-PBE0": -0.007, "r²SCAN": -0.008, "PBEsol": -0.005}, "spin_in_its_sphere_in_HSE06": {"s": -0.004, "p": -0.01, "d": 0.004}, "isotropic_a_MHz": {"HSE06": -37.1, "DD-PBE0": -36.9, "r²SCAN": -37.8, "PBEsol": -33.6}, "axial_b_MHz": {"HSE06": -0.57, "DD-PBE0": -0.58, "r²SCAN": -0.68, "PBEsol": -0.62}, "principal_values_in_HSE06_MHz": [-38.3, -37.1, -36.1], "quadrupole_coupling_eQVzz/h_MHz": {"HSE06": 32.0, "DD-PBE0": 32.3, "r²SCAN": 29.0, "PBEsol": 25.9}, "η_in_HSE06": 0.27}, {"nucleus": "¹⁷O", "count": 1, "place_Å": "1.02 -1.54 3.94", "from_the_nearest_atom_with_the_most_spin_Å": 2.55, "neighbours": "3 Ga at 1.84 to 1.98 Å", "spin_on_each_atom": {"HSE06": 0.119, "DD-PBE0": 0.113, "r²SCAN": 0.154, "PBEsol": 0.185}, "spin_in_its_sphere_in_HSE06": {"s": 0.004, "p": 0.107}, "isotropic_a_MHz": {"HSE06": -14.2, "DD-PBE0": -14.2, "r²SCAN": -17.3, "PBEsol": -10.6}, "core's_part_of_a_in_HSE06_MHz": 8.84, "axial_b_MHz": {"HSE06": -10.5, "DD-PBE0": -9.99, "r²SCAN": -13.1, "PBEsol": -14.8}, "principal_values_in_HSE06_MHz": [-35.2, -3.82, -3.7], "axis_of_b_in_HSE06": "-0.21 0.01 0.98", "quadrupole_coupling_eQVzz/h_MHz": {"HSE06": 3.46, "DD-PBE0": 3.57, "r²SCAN": 2.69, "PBEsol": 2.29}, "η_in_HSE06": 0.06}, {"nucleus": "¹⁷O", "count": 1, "place_Å": "1.03 1.53 3.99", "from_the_nearest_atom_with_the_most_spin_Å": 2.59, "neighbours": "3 Ga at 1.85 to 1.98 Å", "spin_on_each_atom": {"HSE06": 0.104, "DD-PBE0": 0.098, "r²SCAN": 0.139, "PBEsol": 0.172}, "spin_in_its_sphere_in_HSE06": {"s": 0.004, "p": 0.094}, "isotropic_a_MHz": {"HSE06": -12.0, "DD-PBE0": -12.0, "r²SCAN": -15.0, "PBEsol": -9.03}, "core's_part_of_a_in_HSE06_MHz": 7.78, "axial_b_MHz": {"HSE06": -9.24, "DD-PBE0": -8.79, "r²SCAN": -11.8, "PBEsol": -13.8}, "principal_values_in_HSE06_MHz": [-30.5, -2.85, -2.74], "axis_of_b_in_HSE06": "-0.22 -0.01 0.98", "quadrupole_coupling_eQVzz/h_MHz": {"HSE06": 3.84, "DD-PBE0": 3.95, "r²SCAN": 3.07, "PBEsol": 2.63}, "η_in_HSE06": 0.07}, {"nucleus": "⁶⁹Ga", "count": 2, "place_Å": "3.56 1.51 1.78", "from_the_nearest_atom_with_the_most_spin_Å": 2.07, "neighbours": "6 O at 1.92 to 2.07 Å", "spin_on_each_atom": {"HSE06": -0.006, "DD-PBE0": -0.006, "r²SCAN": -0.007, "PBEsol": -0.006}, "spin_in_its_sphere_in_HSE06": {"s": -0.003, "p": -0.005}, "isotropic_a_MHz": {"HSE06": -23.3, "DD-PBE0": -22.9, "r²SCAN": -24.5, "PBEsol": -24.7}, "axial_b_MHz": {"HSE06": -0.22, "DD-PBE0": -0.22, "r²SCAN": -0.31, "PBEsol": -0.28}, "principal_values_in_HSE06_MHz": [-23.7, -23.3, -22.9], "quadrupole_coupling_eQVzz/h_MHz": {"HSE06": -14.2, "DD-PBE0": -14.4, "r²SCAN": -12.8, "PBEsol": -11.5}, "η_in_HSE06": 0.97}, {"nucleus": "⁶⁹Ga", "count": 1, "place_Å": "1.97 -0.01 4.35", "from_the_nearest_atom_with_the_most_spin_Å": 3.32, "neighbours": "4 O at 1.83 to 1.85 Å", "spin_on_each_atom": {"HSE06": -0.004, "DD-PBE0": -0.003, "r²SCAN": -0.004, "PBEsol": -0.002}, "spin_in_its_sphere_in_HSE06": {"s": -0.002, "p": -0.003, "d": 0.001}, "isotropic_a_MHz": {"HSE06": -15.0, "DD-PBE0": -14.3, "r²SCAN": -21.6, "PBEsol": -22.1}, "axial_b_MHz": {"HSE06": 0.38, "DD-PBE0": 0.37, "r²SCAN": 0.53, "PBEsol": 0.6}, "principal_values_in_HSE06_MHz": [-15.5, -15.4, -14.3], "axis_of_b_in_HSE06": "-0.07 0.00 1.00", "quadrupole_coupling_eQVzz/h_MHz": {"HSE06": 15.8, "DD-PBE0": 15.9, "r²SCAN": 15.2, "PBEsol": 15.0}, "η_in_HSE06": 0.81}, {"nucleus": "⁶⁹Ga", "count": 1, "place_Å": "1.98 -3.06 4.41", "from_the_nearest_atom_with_the_most_spin_Å": 3.38, "neighbours": "4 O at 1.82 to 1.86 Å", "spin_on_each_atom": {"HSE06": -0.002, "DD-PBE0": -0.002, "r²SCAN": -0.002, "PBEsol": -0.001}, "spin_in_its_sphere_in_HSE06": {"s": -0.001, "p": -0.001, "d": 0.001}, "isotropic_a_MHz": {"HSE06": -7.35, "DD-PBE0": -7.01, "r²SCAN": -10.4, "PBEsol": -10.5}, "axial_b_MHz": {"HSE06": 0.25, "DD-PBE0": 0.25, "r²SCAN": 0.3, "PBEsol": 0.36}, "principal_values_in_HSE06_MHz": [-7.65, -7.54, -6.85], "axis_of_b_in_HSE06": "-0.05 -0.39 0.92", "quadrupole_coupling_eQVzz/h_MHz": {"HSE06": 17.4, "DD-PBE0": 17.4, "r²SCAN": 17.2, "PBEsol": 17.4}, "η_in_HSE06": 0.96}], "agreement_between_methods": {"about": "Each is against HSE06. The overlap is 1 − Σ|s − s′|/Σ(|s| + |s′|) over all atoms, and is 1 where their spins are the same. The counts and the mean are over the shells above that have a principal value of 5 MHz or more in HSE06, and the mean is of the changes' sizes, in the principal value whose axis lies nearest to that of HSE06's largest. DD-PBE0 has nearly HSE06's share of exact exchange in this host, so their agreement is little test.", "DD-PBE0": {"overlap_of_the_atoms'_spins": 0.99, "shells_with_the_same_sign_of_a": "7 of 7", "same_strongest_shell": true, "mean_change_in_the_largest_principal_value_percent": 3}, "r²SCAN": {"overlap_of_the_atoms'_spins": 0.92, "shells_with_the_same_sign_of_a": "7 of 7", "same_strongest_shell": true, "mean_change_in_the_largest_principal_value_percent": 21}, "PBEsol": {"overlap_of_the_atoms'_spins": 0.8, "shells_with_the_same_sign_of_a": "7 of 7", "same_strongest_shell": true, "mean_change_in_the_largest_principal_value_percent": 25}}, "host_crystal": {"space_group": "C2/m", "primitive_cell_Å": ["0.0000 3.0398 0.0000", "-1.3888 0.0000 5.6410", "6.1283 -1.5199 0.0022"], "supercell_matrix": [[-2, -2, -1], [-4, 1, 0], [1, -1, -2]], "nearest_image_Å": 12.6}, "run_times": ["a rough start in PBEsol or PBEsol+U, an HSE06 relaxation, and the couplings in HSE06 and then in the three other methods, in VASP (169 atoms): 8,015 s on 32 vCPUs (AMD EPYC)."]}